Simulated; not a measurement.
{"formula": "NiPdTe4", "space_group": "P2/m", "property": "plasma frequency and Fermi velocity", "method": {"name": "r²SCAN+rVV10", "program": "The DFT code and BoltzTraP2 26.3.1", "known_error": "In our tests on 28 metals, its plasma frequencies missed the measured ones by 13% in the median and were mostly too high, most of all in the magnets Fe and FeSn, at 1.7 and 2.6 times the measured."}, "notes": ["BoltzTraP2 interpolated the bands from 2938 irreducible k-points. The sums over the Fermi surface are at 300 K, without spin–orbit coupling. The plasma frequency is Drude's, unscreened. All electrons are taken to have one mean free path λ, which isn't calculated. Correlations that make electrons heavier are left out."], "structure": {"cell": {"a": 5.211, "b": 3.947, "c": 6.87, "beta": 89.66}, "sites": [["Ni", "1a", 0, 0, 0], ["Pd", "1f", 0, 0.5, 0.5], ["Te", "2m", 0.2599, 0, 0.3183], ["Te", "2n", 0.2521, 0.5, 0.8427]], "relaxed_in": "r²SCAN+rVV10", "starting_structure": "a calculated one from the Alexandria database"}, "values": {"plasma_frequency_eV": 4.69, "rms_fermi_velocity_1e5_m_per_s": 6.26, "resistivity_times_mean_free_path_1e-16_ohm_m2": 15.3, "lowest_plasma_frequency_eV": 4.3, "highest_plasma_frequency_eV": 5.04, "resistivity_times_mean_free_path_along_best_axis_1e-16_ohm_m2": 13.8, "resistivity_times_mean_free_path_along_worst_axis_1e-16_ohm_m2": 17.3}, "ground_state": {"method": "r²SCAN+rVV10", "program": "dft", "energy_above_hull_meV_per_atom": 6, "magnetic_order": "none"}, "notes_on_the_results": {"notes": ["The plasma frequency is 5.04 eV along b, 4.70 at 8° from [10−1] and 4.30 at 7° from [101], with a root mean square of 4.69. On their own k-mesh, these sums have 0.50 states per eV and atom at the Fermi level.", "The resistivity times λ is 13.8 × 10⁻¹⁶ Ω m² along b, 15.2 at 13° from [10−1] and 17.3 at 2° from [101], with a harmonic mean of 15.3."]}, "run_times": {"this_property": ["r²SCAN+rVV10 single point with band energies, 8 runs (6 atoms, 300 k-points): from 8 s (bands at 155 k-points) to 23 s (bands at 1,469 k-points) on 16 vCPUs (AMD EPYC), summing to 1.8 min.", "BoltzTraP2, band interpolation and Boltzmann transport, 4 runs (6 atoms, 6 bands): from 7 s (410 irreducible k-points) to 72 s (2,938 irreducible k-points) on 4 vCPUs (AMD EPYC), summing to 1.7 min.", "Together these used 36 vCPU-minutes."]}}